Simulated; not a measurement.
{"formula": "Rb3Ce3ZrSe8", "space_group": "R-3m", "property": "relaxed structure and formation energy", "method": {"name": "r²SCAN+rVV10", "program": "dft"}, "notes": ["A learned potential took the relaxation's first steps, and DFT finished it. No distortion of lower symmetry was looked for, except any that an order of spins or orbitals brings, so the crystal may be unstable against one.", "The hull is built from a list of measured and predicted phases of these elements, in the same method. Most of those were relaxed by a learned potential and then loosely by DFT, which in a few left the potential's cell as it was.", "In our tests the cohesive energies of 22 transition metals missed by 0.4 eV per atom on average, and a compound carries its elements' errors in proportion.", "A label such as Se1 counts that element's sites, in the structure's order.", "The formation energy is relative to bcc Rb, fcc Ce, ω-Zr (lower in r²SCAN+rVV10 than its usual form) and trigonal Se.", "Our list of phases has no other structure of this formula, so none was compared.", "r²SCAN leaves the 4f electron of trivalent Ce at the Fermi level, which can make an insulator a metal. A partly filled 4f shell has several states in r²SCAN, and a calculation can end in one that is up to 0.1 eV per atom above the lowest.", "Beside the open 4f shell of trivalent Ce, Eu or Yb, the gap in r²SCAN+rVV10 usually opens at the 4f levels, and was 4 to 8 times too narrow in our tests on five oxides.", "r²SCAN+rVV10 can choose the wrong magnetic order, or give one to a crystal that really has none.", "The moment on Ce is the spin alone, without the orbital moment, which opposes the spin and is usually larger."], "caution": "Some of these results are doubtful; see the notes after them.", "structure": {"cell": {"a": 8.526, "c": 24.064}, "sites": [["Rb", "9d", 0.5, 0, 0.5], ["Ce", "9e", 0.5, 0, 0], ["Zr", "3a", 0, 0, 0], ["Se", "6c", 0, 0, 0.2652], ["Se", "18h", 0.1538, 0.8462, 0.0636]], "relaxed_in": "r²SCAN+rVV10", "before_relaxation": {"source": "a calculated one from the Alexandria database", "space_group": "R-3m", "cell": {"a": 8.527, "c": 24.467}, "sites": [["Rb", "9d", 0.5, 0, 0.5], ["Ce", "9e", 0.5, 0, 0], ["Zr", "3a", 0, 0, 0], ["Se", "6c", 0, 0, 0.2662], ["Se", "18h", 0.1558, 0.8442, 0.0629]]}}, "values": {"formation_energy_eV_per_atom": -1.909, "energy_above_hull_meV_per_atom": 19, "cohesive_energy_eV_per_atom": 4.78, "band_gap_eV": 0.54, "gap_is_direct": true, "least_direct_gap_eV": 0.54, "density_g_per_cm3": 4.6, "volume_Å3_per_atom": 33.67, "magnetic_order": "ferromagnetic", "kind_of_order_is_decided_in_this_method": false, "net_moment_μB_per_formula_unit": 3.0, "dimensions_of_bonding": 3, "is_polar": false, "nearest_neighbours_Å": {"Zr–Se": 2.74, "Ce–Se": 2.96, "Rb–Se": 3.42}, "neighbours": {"Rb": "6 Se (2 at 3.42 and 4 at 3.43 Å)", "Ce": "6 Se (2 at 2.96 and 4 at 2.98 Å) [CeSe₆ octahedron, angles 79 to 101°]", "Zr": "6 Se at 2.74 Å [ZrSe₆ octahedron]", "Se1": "3 Ce at 2.96 Å and 3 Rb at 3.42 Å", "Se2": "1 Zr at 2.74 Å, 2 Ce at 2.98 Å and 2 Rb at 3.43 Å"}, "lowest_mixture_of_other_formulas": [{"formula": "RbCeSe2", "space_group": "R-3m", "share_of_atoms": 0.8, "formation_energy_eV_per_atom": -2.017, "structure_is_from": "the Materials Project"}, {"formula": "ZrSe2", "space_group": "P-3m1", "share_of_atoms": 0.2, "formation_energy_eV_per_atom": -1.57, "structure_is_from": "the Materials Project"}], "energy_above_that_mixture_meV_per_atom": 19}, "notes_on_the_results": {"notes": ["The lowest orders that were compared lie within 1 meV per magnetic atom of each other, so in this method the crystal would order only below about 10 K, if at all, unless other pairs of spins couple more strongly.", "Through its 6 Se, Ce shares edges with 4 Ce and 2 Zr. Through its 6 Se, Zr shares edges with 6 Ce. That count leaves out Rb.", "The magnetic order is undecided, since the states that were compared may fill their orbitals differently.", "The band gap is direct, at Γ. Both edges of the gap belong to the majority spin. The valence bands are as high at the zone-boundary point k = (0, 0.5, 1), to within 0.01 eV. Here k is in the reciprocal axes of the conventional cell."], "on_the_method": {"known_error": "On compounds with a large volume per atom in our tests, it missed measured formation enthalpies by 0.06 eV per atom and volumes by 1.7% on average. Its competing phases and elements may have used any of our builds. Put on one zero, their energies agreed within 0.13 meV per atom in nine of ten, but about one magnetic run in fifty ended in another state."}}, "run_times": {"relaxation_and_ground_state": ["The learned potential PET-MAD, first guess at the structure, which DFT may not use (15 atoms): 12 s on 4 vCPUs (AMD EPYC).", "r²SCAN+rVV10 single point (15 atoms, 25 k-points, spin-polarised): 19 min on 4 vCPUs (Intel Xeon).", "r²SCAN+rVV10 single point, 11 runs (spin-polarised): from 73 s (15 atoms, 50 k-points, light settings) to 29 min (30 atoms, 49 k-points) on 16 vCPUs, summing to 1.7 h.", "r²SCAN+rVV10 relaxation, with its SCF unconverged (15 atoms, 50 k-points, spin-polarised): 82 s on 16 vCPUs (AMD EPYC).", "r²SCAN+rVV10 relaxation (15 atoms, 50 k-points, spin-polarised, 5 steps): 16 min on 16 vCPUs (Intel Xeon).", "r²SCAN+rVV10 single point (15 atoms, 50 k-points, light settings): 14 s on 4 vCPUs (Intel Xeon).", "r²SCAN+rVV10 single point with band energies, 2 runs (15 atoms, 98 k-points, spin-polarised): 3.3 min (bands at 48 k-points) and 7.9 min (bands at 19 k-points) on 16 vCPUs.", "Together these used 36 vCPU-hours."]}}